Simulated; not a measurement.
{"formula": "BN", "space_group": "P6_3/mmc", "property": "phonon spectrum", "method": {"name": "harmonic phonons by finite displacements in r²SCAN+rVV10", "program": "The DFT code for the forces and phonopy 4.13 for the interpolation, with our own scripts for the force constants and sums", "known_error": "In our tests of r²SCAN on insulators without moments, the highest optical frequency at Γ, without any longitudinal shift, was typically 1.3% from the measured one (91 crystals) and the entropy at 298 K 1.2% (62), with nine in ten within about 6 and 4%, but one soft polar mode was 30% too low."}, "notes": ["The force constants are from frozen waves at 14 distinct wavevectors, on a superlattice that is at least 13 Å across.", "The LO–TO splitting is from Born charges and ε∞ found by perturbation theory with r²SCAN.", "The optical frequencies at Γ are without the shift of the longitudinal modes.", "The sums over the modes are given whether or not the crystal survives to each temperature, and leave out anharmonicity and thermal expansion.", "An instability between the calculated wavevectors could be missed, as could a weak one to a uniform strain.", "The Debye temperature is that of a Debye spectrum with the same mean frequency, and can lie far from the usual one, which rests on the sound waves.", "The dispersion's lines are in the reciprocal axes of the conventional cell, and run from Γ up to the wave that doubles the primitive cell. A point with * is interpolated, which is least sure for the lowest branches, and can make a real mode imaginary. At ζ = 0 the longitudinal modes have their shift for that direction.", "The remaining notes are on the crystal's structure and ground state.", "A crystal with this formula and space group has been made, but this one began from another, predicted structure, and needn't have the same arrangement of atoms.", "The gap in r²SCAN+rVV10 is typically 20 to 30% too narrow, by our tests."], "caution": "Some of these results are doubtful; see the notes after them.", "values": {"has_imaginary_modes": null, "highest_frequency_cm-1": 1620, "optical_frequencies_at_gamma_cm-1": [41, 41, 130, 772, 820, 1374, 1374, 1376, 1376], "highest_longitudinal_frequency_at_gamma_cm-1": 1620, "frequencies_at_zone_boundary_cm-1": {"A": [30, 30, 30, 30, 92, 92, 823, 823, 1375, 1375, 1375, 1375], "M": [306, 332, 559, 562, 620, 655, 1177, 1177, 1269, 1271, 1302, 1326], "L": [320, 320, 561, 561, 638, 638, 1177, 1177, 1270, 1270, 1314, 1314]}, "dispersion_cm-1": {"(ζ, 0, 0)": {"ζ = 0": [0, 0, 0, 41, 41, 130, 772, 820, 1374, 1376, 1376, 1620], "ζ = 1/8*": [39, 133, 230, 232, 379, 380, 760, 806, 1356, 1359, 1451, 1600], "ζ = 1/4*": [124, 174, 415, 420, 717, 723, 724, 767, 1313, 1320, 1481, 1542], "ζ = 3/8*": [239, 269, 522, 526, 663, 701, 1004, 1010, 1283, 1284, 1402, 1434], "ζ = 1/2": [306, 332, 559, 562, 620, 655, 1177, 1177, 1269, 1271, 1302, 1326]}, "(ζ, ζ, 0)": {"ζ = 0": [0, 0, 0, 41, 41, 130, 772, 820, 1374, 1376, 1376, 1620], "ζ = 1/6": [154, 195, 534, 535, 706, 748, 768, 772, 1306, 1307, 1457, 1505], "ζ = 1/4*": [273, 292, 629, 664, 755, 758, 992, 994, 1281, 1281, 1327, 1347], "ζ = 1/3": [325, 325, 589, 620, 890, 890, 1077, 1078, 1196, 1196, 1288, 1288], "ζ = 1/2": [306, 332, 559, 562, 620, 655, 1177, 1177, 1269, 1271, 1302, 1326]}, "(0, 0, ζ)": {"ζ = 0": [0, 0, 0, 41, 41, 130, 820, 827, 1374, 1374, 1376, 1376], "ζ = 1/8*": [8, 8, 25, 41, 41, 127, 820, 827, 1374, 1374, 1376, 1376], "ζ = 1/4*": [16, 16, 38, 38, 50, 120, 821, 826, 1374, 1374, 1376, 1376], "ζ = 3/8*": [23, 23, 35, 35, 72, 108, 822, 825, 1374, 1374, 1376, 1376], "ζ = 1/2": [30, 30, 30, 30, 92, 92, 823, 823, 1375, 1375, 1375, 1375]}}, "density_of_states": {"bin_width_cm-1": 100, "percent_of_modes": [1, 6, 8, 6, 3, 6, 14, 10, 4, 3, 4, 3, 13, 11, 6, 3, 0]}, "mean_frequency_cm-1": 842, "mean_frequency_by_element_cm-1": {"B": 909, "N": 774}, "debye_temperature_of_the_mean_frequency_K": 1615, "widest_gap_cm-1": 19, "branch_groups": [{"branches": 8, "range_cm-1": [0, 1177], "kinetic_energy_percent": {"N": 56, "B": 44}}, {"branches": 4, "range_cm-1": [1196, 1620], "kinetic_energy_percent": {"B": 61, "N": 39}}], "zero_point_energy_meV_per_atom": 156.5, "vibrational_free_energy_meV_per_atom": {"50 K": 156, "100 K": 156, "200 K": 153, "298 K": 148, "600 K": 110, "1000 K": 19}, "vibrational_entropy_J_per_K_mol_atoms": {"50 K": 0.3, "100 K": 1.3, "200 K": 4.1, "298 K": 7.2, "600 K": 16.7, "1000 K": 26.8}, "isochoric_heat_capacity_J_per_K_mol_atoms": {"50 K": 0.7, "100 K": 2.4, "200 K": 6.1, "298 K": 9.7, "600 K": 17.5, "1000 K": 21.6}, "isochoric_specific_heat_at_298_K_J_per_g_K": 0.781, "mean_on_site_force_constant_N_per_m": {"B": 634, "N": 657}, "rms_displacement_along_one_axis_at_298_K_Å": null, "rms_displacement_along_one_axis_at_0_K_Å": null, "rms_displacement_by_axis_at_298_K_Å": null}, "measured": ["Measured: Debye temperature 600 K (hexagonal, calorimetric, approximate).", "Measured: Debye temperature 598 K (hexagonal (h-BN)).", "Measured: heat capacity 19.92 J/(mol K), or 9.96 J/(K·mol of atoms) (h-BN, 300 K).", "Measured: heat capacity 19.7 J/(mol K) (hexagonal, 298 K).", "Measured: heat capacity 9.85 J/(K·mol of atoms) (298.15 K, evaluated compilation).", "Measured: highest zone-centre phonon 1366 cm⁻¹ (hexagonal, AA' stacking, Raman spectroscopy).", "Measured: highest zone-centre phonon 1370 cm⁻¹ (hexagonal, Lorentz oscillator parameters from literature infrared data).", "Measured: standard entropy 15 J/(mol K) (298.15 K, evaluated compilation).", "Measured: standard entropy 15 J/(mol K) (α, hexagonal).", "Measured: standard entropy 15 J/(mol K), or 7.5 J/(K·mol of atoms) (α, hexagonal).", "Measured on BN (zincblende, F-43m): zone-centre LO phonon 161.6 meV (single crystal, 300 K, 633 nm laser light).", "Measured on BN (cubic, zinc blende, F-43m): zone-centre LO phonon 1305 cm⁻¹ (298 K, Raman scattering).", "Measured on BN (cubic, F-43m): zone-centre LO phonon 1305 cm⁻¹ (polycrystal, Raman scattering)."], "structure": {"cell": {"a": 2.5, "c": 6.587}, "sites": [["B", "2b", 0, 0, 0.25], ["N", "2c", "1/3", "2/3", 0.25]], "relaxed_in": "r²SCAN+rVV10", "starting_structure": "a calculated one from the Alexandria database"}, "ground_state": {"method": "r²SCAN+rVV10", "program": "dft", "energy_above_hull_meV_per_atom": 0, "magnetic_order": "none"}, "notes_on_the_results": {"notes": ["The zone's boundary is listed only where a wave doubles the cell. The softest mode there has 56% of its kinetic energy on N and 44% on B, and moves the atoms mostly perpendicular to c.", "A mode at Γ or on the zone's boundary is too soft, beside the calculation's noise, to be sure of its frequency or that it's real, so the displacements are unsettled and may be far off, and the sums at 50 to 200 K are less sure than the rest."]}, "run_times": {"this_property": ["r²SCAN+rVV10 single point, 16 runs: from 5 s (4 atoms, 432 k-points) to 15 s (12 atoms, 144 k-points) on 4 vCPUs (AMD EPYC), summing to 2.6 min.", "r²SCAN+rVV10 single point, 18 runs (24 atoms, 72 k-points): 5 to 9 s each on 16 vCPUs (AMD EPYC), summing to 2.2 min.", "r²SCAN DFPT permittivity and Born charges with their ground state (4 atoms, 324 k-points, further k-points of its own for the field's response): 8 s on 4 vCPUs (AMD EPYC).", "phonopy, phonon spectrum and thermal properties from given force constants (4 atoms): 2 s on 4 vCPUs (AMD EPYC).", "phonopy, phonon density of states from given force constants (4 atoms): 2 s on 4 vCPUs (AMD EPYC).", "phonopy, phonon dispersion from given force constants (4 atoms): 2 s on 4 vCPUs (AMD EPYC).", "Together these used 46 vCPU-minutes."]}}